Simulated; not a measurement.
{"formula": "LiMg2RuH7", "space_group": "P6_3/mmc", "property": "point defect", "of": {"defect": "interstitial Li"}, "method": {"name": "HSE06 supercell at one k-point, with the atoms held where r²SCAN left them after a search in PBEsol, and corrected for its size", "program": "VASP 6.6.1, with our DFT code for the band gap and the permittivities, and pydefect 0.10.1 for the correction"}, "notes": ["Charges from +1 to −1 were calculated, in a supercell of 88 atoms whose images lie 9.4 Å apart. There, at one mean-value k-point, away from Γ, VASP relaxed seven defect structures with PBEsol, and then, with r²SCAN, the best at each charge that the defect held. A relaxation stops, often at its first step in the second functional, once it is predicted to gain under 4 meV more in the first or 8 meV in the second, and that gain is counted. One that runs out of steps may have up to 50 meV left. The size correction (after Kumagai and Oba) uses a static permittivity of 6 to 22 by axis.", "A charge more negative than 0 would be unusual for this defect, and isn't counted.", "Only its likeliest places were calculated, so a lower one may have been missed. Only the nearest neighbours are listed, so longer bonds may be left out.", "In such a compound of Ru, HSE06's gap may be too wide as well as too narrow, and the levels' depths err with it.", "The remaining notes are on the crystal's structure and ground state.", "The gap in r²SCAN is typically 20 to 30% too narrow, by our tests."], "caution": "Some of these results are doubtful; see the notes after them.", "structure": {"cell": {"a": 4.676, "c": 10.605}, "sites": [["Li", "2b", 0, 0, 0.25], ["Mg", "4f", "1/3", "2/3", 0.0755], ["Ru", "2a", 0, 0, 0], ["H", "2c", "1/3", "2/3", 0.25], ["H", "12k", 0.1658, 0.3316, 0.5951]], "relaxed_in": "r²SCAN", "starting_structure": "a measured one, of the deuterated compound, from the Crystallography Open Database"}, "values": {"host_band_gap_eV": 4.54, "stable_charges": [1, 0], "further_charges_may_be_stable": true, "transition_levels": [{"charges": "+1/0", "above_valence_band_eV": 4.28, "below_conduction_band_eV": 0.26}]}, "ground_state": {"method": "r²SCAN", "program": "our DFT code", "energy_above_hull_meV_per_atom": 0, "magnetic_order": "none"}, "notes_on_the_results": {"notes": ["VASP then ran HSE06 on three of the defect's structures and on the perfect cell, with the atoms held. Those are the states that were stable in r²SCAN or might become so, and the hybrid hasn't tested any other charge. The valence-band top is the perfect cell's highest level, moved by r²SCAN's step from its k-point to the true top, and the gap of 4.5 eV is HSE06's by our DFT code.", "A carrier is widely spread in the hybrid. In so small a cell its exchange with itself and the size correction then make its level too deep, so that isn't settled.", "As the Fermi level rises through the gap, the defect's charge seems to go from +1 to 0, then −1. (+1/0) lies 4.28 eV above the valence-band top and 0.26 eV below the conduction-band bottom. (0/−1) isn't settled, and came out 4.36 eV above the valence-band top and 0.18 eV below the conduction-band bottom.", "Counting from the valence-band top, the study from r²SCAN's energies, in the same gap, has (+1/0) at 4.19 eV.", "At a charge of +1, it has 7 H at 1.95 to 2.34 Å. At a charge of 0, with one unpaired electron and 73% of the atoms' spin on four Ru and one Li, it has 5 H at 1.90 to 2.17 Å. At a charge of −1, it has 5 H at 1.86 to 2.01 Å.", "At a charge of −1 a carrier has a wide orbital, which in so small a cell gains up to 0.16 eV too much by exchange with itself, so it may be bound that much less.", "At a charge of −1 the defect has more electrons than its kind usually holds. The extra electrons may be trapped on the host's atoms beside it, and no run shows whether they would be lower if trapped far away."], "on_the_method": {"known_error": "This sort of defect wasn't checked systematically, but donors' levels deeper than 0.1 eV were 0.3 eV from measured ones on average, and anion vacancies' 0.5 eV."}}, "run_times": {"this_property": ["Our DFT code, r²SCAN single point (22 atoms, 75 k-points): 7 s on 4 vCPUs (Intel Xeon).", "Our DFT code, HSE06 single point with band energies (22 atoms, 32 k-points, bands at 1 k-point): 15 s on 16 vCPUs (Intel Xeon).", "Our DFT code, r²SCAN single point with band energies (22 atoms, 108 k-points, bands at 4 k-points): 9 s on 4 vCPUs (Intel Xeon).", "Our DFT code, r²SCAN DFPT Γ-point phonons, permittivity and Born charges with their ground state (22 atoms, 75 k-points, further k-points of its own for the field's response): 27 s on 16 vCPUs (AMD EPYC).", "pydefect, finite-size charge corrections, 9 runs: 2 to 4 s each on 4 vCPUs (AMD EPYC), summing to 28 s.", "Its runs, timed or not, include those on the perfect crystal, and the semilocal search for the defect's structures."]}}